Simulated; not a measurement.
{"formula": "Ti3Se4", "space_group": "P6_3/m", "property": "surface energy and work function", "of": {"face": "(0 0 0 1)", "termination": "Ti3Se4, with Ti3Se4 at 1.80 Å beneath it as cut"}, "method": {"name": "r²SCAN on a slab", "program": "dft"}, "notes": ["The cut breaks 14.2 Ti–Se (2.54 to 2.63 Å) and 3.5 Ti–Ti (3.20 to 3.23 Å) bonds per nm², for the two new faces together.", "The slab is bare and stoichiometric. A learned potential (PET-OMat) chose its cut and starting positions, from which r²SCAN relaxed it.", "The remaining notes are on the crystal's structure and ground state.", "Without a U, r²SCAN can turn an insulating sulfide or selenide with moments into a metal, as r²SCAN did GaV₄S₈ in our tests, though most such metals had no gap in HSE06 either."], "caution": "Some of these results are doubtful; see the notes after them.", "structure": {"cell": {"a": 9.889, "c": 3.606}, "sites": [["Ti", "6h", 0.4881, 0.1278, 0.25], ["Se", "2c", "1/3", "2/3", 0.25], ["Se", "6h", 0.3506, 0.3018, 0.25]], "relaxed_in": "r²SCAN", "starting_structure": "a calculated one from the Materials Project", "slab": {"atoms": 42, "thickness_A": 10.8, "surface_cell": {"a": 9.86, "b": 9.9, "gamma": 60.2}}}, "values": {"surface_energy_J_per_m2": null, "work_function_eV": null}, "ground_state": {"method": "r²SCAN", "program": "dft", "energy_above_hull_meV_per_atom": 0, "magnetic_order": "ferrimagnetic", "kind_of_order_is_decided_in_this_method": false}, "notes_on_the_results": {"notes": ["The slab, or the cell that it's set against, may not have kept the crystal's state of spins and orbitals. So its figures are unreliable, and none is given as a value.", "The remaining notes are on the crystal's structure and ground state.", "Only some starts reach its moments, and DFT often gives such a metal moments that the real one lacks, so this one's may not be real.", "In its magnetic order, a distortion strains the crystal by up to 0.3% and shifts atoms by up to 0.02 Å, which is averaged out in the structure that is given."], "on_the_method": {"known_error": "None applies, since it gives no value."}}, "run_times": {"this_property": ["The learned potential PET-OMat, first guess at the structure, which DFT may not use (14 atoms): 8 s on 4 vCPUs (AMD EPYC).", "The learned potential PET-OMat, screening and relaxations of candidate slabs, 3 runs (at most 96 atoms): from 51 s (1 face) to 3.4 min (12 faces) on 16 vCPUs, summing to 5.2 min.", "r²SCAN relaxation in a fixed cell, with its SCF unconverged (28 atoms, 40 k-points, spin-polarised, cell with vacuum, 3 steps): 28 min on 16 vCPUs (AMD EPYC).", "r²SCAN relaxation in a fixed cell (28 atoms, 40 k-points, spin-polarised, cell with vacuum, 5 steps): 78 min on 32 vCPUs (Intel Xeon).", "r²SCAN relaxation in a fixed cell, 2 runs (42 atoms, spin-polarised, cell with vacuum): 21 min (30 k-points, 4 steps) and 35 min (16 k-points, 7 steps) on 16 vCPUs.", "r²SCAN single point, 6 runs (spin-polarised): from 2.1 min (14 atoms, 720 k-points) to 27 min (42 atoms, 36 k-points, cell with vacuum) on 16 vCPUs (AMD EPYC), summing to 66 min.", "Together these used 83 vCPU-hours.", "These runs were for 3 cuts of its faces together."]}}